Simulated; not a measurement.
{"formula": "SrCuMnTe3", "space_group": "P2_1/m", "property": "electric field gradients and quadrupole couplings", "method": {"name": "r²SCAN+rVV10", "program": "dft", "known_error": "In our tests on 74 crystals, none a known magnet or with a U, 83 quadrupole couplings lay typically 10% from the measured ones, but small ones can be far off, and in four salts with nearly degenerate d orbitals Fe's Mössbauer splittings were mostly 1.6 to 3 times too large."}, "notes": ["The gradients are for atoms at rest. Vzz is the tensor's principal value of largest size. A coupling is the size of eQVzz/h, for the isotope's tabulated quadrupole moment Q (Stone, IAEA, INDC(NDS)-0833, 2021). A site's number counts its element's sites in the structure's order.", "Spin–orbit coupling is left out, which can move the gradients at and beside Te. In our tests it moved some heavy elements' by next to nothing, and Bi's in Bi₂Se₃ by over half.", "The gradients are those of the magnetic state, whose order, uneven filling of the orbitals or slight distortion can give a site a gradient or an asymmetry that the structure's symmetry forbids. Where it makes a site's atoms differ, the largest is given. An NQR line leaves out the hyperfine field of that order, which would split it.", "The remaining notes are on the crystal's structure and ground state.", "r²SCAN+rVV10 can give a metal moments that are too large, or that the real one lacks, and can choose the wrong order."], "caution": "Some of these results are doubtful; see the notes after them.", "values": {"sites": {"Sr": {"Vzz_1e21_V_per_m2": 1.21, "asymmetry": 0.5, "isotope": "87Sr", "quadrupole_coupling_size_MHz": 8.96, "highest_NQR_line_MHz": 1.46}, "Cu": {"Vzz_1e21_V_per_m2": 0.98, "asymmetry": 0.68, "Vzz_axis": "at 32° to its shortest bond (to Te)", "isotope": "63Cu", "quadrupole_coupling_size_MHz": 5.19, "highest_NQR_line_MHz": 2.79}, "Mn": {"Vzz_1e21_V_per_m2": -0.32, "asymmetry": 0.81, "isotope": "55Mn", "quadrupole_coupling_size_MHz": 2.52, "highest_NQR_line_MHz": 0.688}, "Te1": {"Vzz_1e21_V_per_m2": 4.66, "asymmetry": 0.75}, "Te2": {"Vzz_1e21_V_per_m2": -9.82, "asymmetry": 0.28}, "Te3": {"Vzz_1e21_V_per_m2": -10.4, "asymmetry": 0.07}}}, "structure": {"cell": {"a": 8.686, "b": 4.173, "c": 9.348, "beta": 103.9}, "sites": [["Sr", "2e", 0.186, 0.25, 0.2484], ["Cu", "2e", 0.0654, 0.25, 0.5749], ["Mn", "2e", 0.6691, 0.25, 0.1492], ["Te", "2e", 0.1131, 0.25, 0.8687], ["Te", "2e", 0.5539, 0.25, 0.8433], ["Te", "2e", 0.7592, 0.25, 0.4604]], "relaxed_in": "r²SCAN+rVV10", "starting_structure": "a calculated one from the Alexandria database"}, "ground_state": {"method": "r²SCAN+rVV10", "program": "dft", "energy_above_hull_meV_per_atom": 74, "magnetic_order": "ferromagnetic"}, "notes_on_the_results": {"notes": ["At Cu, a coarser mesh of k-points changes the gradient by 5%.", "By Löwdin's projections, Cu's d orbitals hold 9.79 electrons, and dxy + dx²−y² − (dxz + dyz)/2 − dz² is +0.03, with z along the axis of Vzz. These counts move charge from anions to cations, so they compare only between sites with like neighbours, and to about 0.03 electron. A positive imbalance makes Vzz more positive, but uneven p orbitals, which aren't counted, often outweigh it.", "At Sr, Mn, Te1, Te2 and Te3, a coarser mesh of k-points may change the gradient by up to a quarter, or by 0.04 × 10²¹ V/m² where it is small.", "Where the asymmetry is near 1, Vzz's sign and axis say little."]}, "run_times": {"this_property": ["r²SCAN+rVV10 single point with electric field gradients, 2 runs (12 atoms, spin-polarised): 77 s (294 k-points) and 2.3 min (616 k-points) on 16 vCPUs (AMD EPYC).", "r²SCAN+rVV10 single point (12 atoms, 320 k-points, spin-polarised): 2.2 min on 16 vCPUs (Intel Xeon).", "Together these used 92 vCPU-minutes."]}}